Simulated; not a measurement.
{"formula": "Sc6MoO12", "space_group": "R-3", "property": "point defect", "of": {"defect": "N on O's site", "site": ["O", "18f", 0.0251, 0.185, 0.8798]}, "method": {"name": "r²SCAN supercell at one k-point, searched from several starting structures in PBEsol, corrected for its size, and set against HSE06's band edges", "program": "VASP 6.6.1, with our DFT code for the band edges and the permittivity, and pydefect 0.10.1 for the correction", "known_error": "Twenty-four acceptors' levels were 0.26 eV from measured ones on average, and mostly too deep; formation energies were 0.5 eV off for Schottky and Frenkel pairs, nearly all in halides, and a like calculation of neutral oxygen vacancies was 0.8 eV off."}, "notes": ["No charge more positive than +3 was calculated, though it may reach one, so a level may be missing, and the formation energy too high. Only the nearest neighbours are listed, so longer bonds may be left out. In such a compound of Mo, HSE06's gap may be too wide as well as too narrow, and the levels' depths err with it. The edges' error also passes into the formation energies of charged states, and of those with a shallow or localised carrier.", "The remaining notes are on the crystal's structure and ground state.", "The gap in r²SCAN is typically 20 to 30% too narrow, by our tests."], "values": {"host_band_gap_eV": 3.8, "stable_charges": [3, -1], "further_charges_may_be_stable": true, "transition_levels": [{"charges": "+3/-1", "above_valence_band_eV": 1.72, "below_conduction_band_eV": 2.08}], "formation_energy_with_fermi_level_at_valence_band_top_eV": {"+3": -1.99, "+2": -0.14, "+1": 1.69, "0": 3.71, "-1": 4.87}, "formation_energy_with_fermi_level_in_mid_gap_eV": 2.97, "growth_for_these_energies": {"favours_the_defect": "most", "chemical_potentials_from_elements_at_0_K_eV": {"N": -1.03, "O": -2.35}, "in_equilibrium_with": ["the phases into which the crystal would decompose, in its place", "N₂ gas at 1000 K and 1 bar", "solid Sc₂O₃ from the Materials Project", "solid Sc₂Mo₃O₁₂ from the Materials Project", "solid MoO₂ from the Materials Project"]}}, "structure": {"cell": {"a": 9.228, "c": 8.729}, "sites": [["Sc", "18f", 0.0336, 0.2504, 0.6391], ["Mo", "3a", 0, 0, 0], ["O", "18f", 0.0251, 0.185, 0.8798], ["O", "18f", 0.0245, 0.217, 0.3946]], "relaxed_in": "r²SCAN", "starting_structure": "a calculated one from the Alexandria database"}, "ground_state": {"method": "r²SCAN", "program": "our DFT code", "energy_above_hull_meV_per_atom": 9, "magnetic_order": "none"}, "notes_on_the_results": {"notes": ["Charges from +3 to −1 were calculated, in a supercell of 114 atoms whose images lie 11.0 Å apart. There, at one mean-value k-point, away from Γ, VASP relaxed 17 defect structures with PBEsol, and then, with r²SCAN, the best at each charge that the defect held. A relaxation stops, often at its first step in the second functional, once it is predicted to gain under 4 meV more in the first or 8 meV in the second, and that gain is counted. One that runs out of steps may have up to 50 meV left. The size correction (after Kumagai and Oba) uses a static permittivity of 26 to 48 by axis. Of two sites it is on the one that is lowest at a charge of −1, by 1.32 eV in PBEsol. Its other charges were started only there, and on another site its levels may differ.", "Aligned by the mean electrostatic potential, HSE06's valence-band top lies 0.66 eV below r²SCAN's, and its conduction-band bottom 0.33 eV above r²SCAN's, whose gap is 2.81 eV with the supercell's settings. Unless it is said below, a deep level stays put while those edges move, so its depth changes by that edge's shift.", "The level (+3/−1) takes more than one electron at once (negative U), and there the charge +2 lies 0.14 eV higher, +1 lies 0.25 eV higher and 0 lies 0.56 eV higher.", "At a charge of −1, it has 1 Mo at 1.74 Å and 2 Sc at 2.20 to 2.31 Å, where O had 1 Mo at 1.92 Å and 2 Sc at 2.18 to 2.21 Å. At a charge of +3, it has 2 O at 1.40 to 1.47 Å, 1 Mo at 1.97 Å and 1 Sc at 2.27 Å, where O had 1 Mo at 1.92 Å and 2 Sc at 2.18 to 2.21 Å (of which 1 Sc is now 3.66 Å away), and lies 1.4 Å off the site, and one O atom has moved 0.8 Å towards the defect's site.", "At a charge of +1 it or the atoms near it can rearrange, but the best such structure that was found misses being stable by 0.25 eV where it comes nearest: it has 1 O at 1.36 Å, 1 Mo at 1.85 Å and 1 Sc at 2.32 Å, where O had 1 Mo at 1.92 Å and 2 Sc at 2.18 to 2.21 Å (of which 1 Sc is now 2.51 Å away), and lies 0.4 Å off the site, and one O atom has moved 1.1 Å towards the defect's site.", "These energies put the crystal 9 meV per atom above its competing phases of other formulas, which is within the functional's error, so it is taken as level with them, which narrows the chemical potentials' range or fixes them.", "N₂ and O₂ are taken as no richer than at 1000 K and 1 bar, and all else is at 0 K. With the Fermi level less than 0.66 eV above the valence-band top its energy is below zero, so it would form until it had pushed the Fermi level back."]}, "run_times": {"this_property": ["Our DFT code, r²SCAN single point (19 atoms, 54 k-points): 12 s on 4 vCPUs (Intel Xeon 6975P-C).", "Our DFT code, HSE06 single point with band energies (19 atoms, 54 k-points, bands at 6 k-points): 1.7 min on 16 vCPUs (AMD EPYC).", "Our DFT code, r²SCAN single point with band energies (19 atoms, 100 k-points, bands at 4 k-points): 14 s on 4 vCPUs (Intel Xeon Platinum 8488C).", "Our DFT code, r²SCAN DFPT Γ-point phonons, permittivity and Born charges with their ground state (19 atoms, 81 k-points, further k-points of its own for the field's response): 41 s on 16 vCPUs (AMD EPYC).", "pydefect, finite-size charge corrections, 27 runs: 2 to 5 s each on 4 vCPUs, summing to 70 s.", "Its runs, timed or not, include those on the perfect crystal, and any on an element, but not those behind its hull of competing phases."]}}